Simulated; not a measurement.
{"formula": "Fe2B2O5", "space_group": "P-1", "property": "relaxed structure and ground state", "method": {"name": "r²SCANh", "program": "dft", "in_general": "The crystal is relaxed with density functional theory in a plane-wave PAW code, using r²SCANh, a hybrid of r²SCAN with a tenth of exact exchange, with spin. DFT starts from a learned potential's guess (PET-MAD or PET-OMat) where that lies near the starting structure, and from the starting structure too where the guess goes far. A few collinear magnetic orders are tried wherever a moment survives, and the relaxation keeps the starting symmetry unless such an order lowers it. All this is at 0 K, for perfectly ordered crystals, without zero-point energy, spin–orbit coupling, a Hubbard U or long-range dispersion forces. Here r²SCAN relaxes each crystal first and searches its magnetic orders. r²SCANh then relaxes it again on a coarser k-mesh, and its energy is corrected to the usual mesh by the change that r²SCAN shows between the two. That leaves an error of about 2 meV per atom in an insulator, and up to 20 in a metal. Where both functionals give a crystal no moments and a gap of over 0.15 eV, and r²SCAN shows that the coarser mesh displaces its structure, that is corrected in the same way."}, "values": {"volume_Å3_per_atom": 9.97, "density_g_per_cm3": 3.95, "formation_energy_eV_per_atom": -2.131, "band_gap_eV": 2.47, "least_direct_gap_eV": 2.47, "magnetic_order": "antiferromagnetic", "net_spin_moment_μB_per_formula_unit": 0.0, "largest_atomic_spin_moment_μB": 3.41}, "structure": {"cell": {"a": 3.255, "b": 6.109, "c": 9.317, "alpha": 104.16, "beta": 90.53, "gamma": 91.75}, "sites": [["Fe", "2i", 0.2378, 0.3631, 0.1006], ["Fe", "2i", 0.2655, 0.7904, 0.6376], ["B", "2i", 0.3034, 0.3202, 0.6452], ["B", "2i", 0.3361, 0.8751, 0.1687], ["O", "2i", 0.214, 0.087, 0.1785], ["O", "2i", 0.2342, 0.2725, 0.4984], ["O", "2i", 0.2569, 0.5261, 0.7391], ["O", "2i", 0.2611, 0.6896, 0.0565], ["O", "2i", 0.438, 0.141, 0.7034]], "relaxed_in": "r²SCANh", "starting_structure": "a calculated one from the Materials Project", "before_relaxation": {"space_group": "P-1", "cell": {"a": 3.212, "b": 6.18, "c": 9.302, "alpha": 104.31, "beta": 90.26, "gamma": 91.57}, "sites": [["Fe", "2i", 0.241, 0.363, 0.1009], ["Fe", "2i", 0.2489, 0.7955, 0.6412], ["B", "2i", 0.3022, 0.3229, 0.6447], ["B", "2i", 0.3427, 0.8731, 0.1682], ["O", "2i", 0.2337, 0.0867, 0.178], ["O", "2i", 0.2376, 0.2768, 0.4969], ["O", "2i", 0.2536, 0.527, 0.7396], ["O", "2i", 0.2562, 0.6892, 0.0566], ["O", "2i", 0.4327, 0.1441, 0.703]]}}, "notes_on_the_results": {"notes": ["Relaxed Fe₂B₂O₅: space group P-1, 18 atoms in the primitive cell, 9.97 Å³ per atom, 3.95 g/cm³", "Neighbours: Fe1 and Fe2 have 6 O at 1.99 to 2.37 Å. B1 and B2 have 3 O at 1.34 to 1.42 Å. O1 has 1 B at 1.35 Å and 3 Fe (1 at 1.99, 1 at 2.33 and 1 at 2.37 Å). O2 has 1 B at 1.34 Å and 2 Fe at 2.02 and 2.06 Å. O3 and O4 have 1 B at 1.35 to 1.36 Å and 3 Fe at 2.06 to 2.21 Å. O5 has 2 B at 1.41 and 1.42 Å (135° apart) and 1 Fe at 2.13 Å. The shortest Fe–Fe distance is 3.22 Å.", "Formation energy: −2.131 eV per atom, from ferromagnetic bcc Fe (space group Im-3m), α-rhombohedral B (space group R-3m) and O₂ molecules.", "Magnetism: antiferromagnetic, with no net moment. Spins are parallel out to 3.26 Å, and opposed in all of the Fe2–Fe2 pairs at 4.15 Å and in all at 4.18 Å. The spins form alternating (011) layers, 4.5 Å apart. The moments within atomic spheres, whose radii are about 0.4 of each atom's shortest bond and so grow with it, are Fe1 ±3.41, Fe2 ±3.41, O1 ±0.07, O2 ±0.05, O3 ±0.07, O4 ±0.07 μB. r²SCAN searched the magnetic orders from 35 collinear starts, and its best with opposed spins was then relaxed in r²SCANh, as were parallel spins. In r²SCANh it lies 4.8 meV per Fe below them. In r²SCAN itself, the best order with opposed spins lies 6.7 meV per Fe below parallel spins.", "r²SCAN had relaxed the crystal to 9.99 Å³ per atom.", "Band gap (r²SCANh): 2.47 eV, direct. That is in the zone of the magnetic cell, which is twice as large as the crystal's primitive cell and folds its bands. On this structure r²SCAN's gap is 0.77 eV, and its least direct gap is 0.78 eV."]}, "run_times": {"this_calculation": ["The learned potential PET-OMat, first guess at the structure, which DFT may not use (18 atoms): 10 s on 4 vCPUs (AMD EPYC).", "r²SCAN single point, 24 runs (spin-polarised): from 8 s (18 atoms, 64 k-points) to 50 s (36 atoms, 120 k-points) on 16 vCPUs, summing to 6.7 min.", "r²SCAN single point, 20 runs: from 5 s (18 atoms, 80 k-points, light settings) to 2.0 min (36 atoms, 120 k-points, spin-polarised) on 4 vCPUs, summing to 15 min.", "r²SCAN single point, 4 runs (36 atoms, spin-polarised, light settings): from 3 s (45 k-points) to 4 s (40 k-points) on one H100 GPU, summing to 13 s.", "r²SCAN relaxation (18 atoms, 108 k-points, spin-polarised, 10 steps): 51 s on 16 vCPUs (AMD EPYC).", "r²SCANh single point (36 atoms, 32 k-points, spin-polarised): 89 s on 32 vCPUs (AMD EPYC).", "r²SCANh single point, 2 runs (spin-polarised): 2.3 min (18 atoms, 64 k-points) and 2.4 min (36 atoms, 20 k-points) on 16 vCPUs.", "PBEsol+U single point, 4 runs (spin-polarised): from 5 s (18 atoms, 20 k-points) to 39 s (36 atoms, 12 k-points) on 4 vCPUs, summing to 63 s.", "PBEsol+U search for the lowest filling of the orbitals, 2 runs (spin-polarised, light settings): 65 s (18 atoms, 20 k-points) and 83 s (36 atoms, 12 k-points) on 4 vCPUs.", "r²SCANh single point (36 atoms, 32 k-points, spin-polarised): 14 min on 32 vCPUs (Intel Xeon).", "r²SCANh single point (18 atoms, 64 k-points, spin-polarised): 6.0 min on 16 vCPUs (AMD EPYC).", "r²SCANh relaxation (36 atoms, 32 k-points, spin-polarised, 7 steps): 7.6 min on 32 vCPUs (Intel Xeon).", "r²SCANh relaxation (18 atoms, 64 k-points, spin-polarised, 5 steps): 3.4 min on 16 vCPUs (AMD EPYC).", "r²SCAN single point with band energies, 2 runs (36 atoms, 120 k-points, spin-polarised): 43 s (bands at 38 k-points) and 93 s (bands at 194 k-points) on 16 vCPUs.", "r²SCANh single point with band energies (36 atoms, 20 k-points, bands at 1 k-point, spin-polarised): 83 s on 16 vCPUs (AMD EPYC).", "Together these used 20 vCPU-hours and 13 s of an H100."]}}